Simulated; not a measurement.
{"formula": "Cu6WSiS8", "space_group": "P6_3mc", "property": "spin–orbit splittings at the band edges", "method": {"name": "r²SCAN with spin–orbit coupling", "program": "dft", "known_error": "In our tests on 11 semiconductors with no atom heavier than tellurium, r²SCAN's split-off energies were typically 5% under the measured ones (in Carrier and Wei, arXiv:cond-mat/0403409), while its gaps are usually too narrow, and its spin splittings have had only one test against measurement (Sakano et al., arXiv:1205.3005)."}, "notes": ["The bands, and so the gap, were made self-consistent with spin–orbit coupling, with no atom moved.", "Coordinates of k are in the reciprocal axes of the conventional cell.", "The remaining notes are on the crystal's structure and ground state.", "r²SCAN puts Cu's and Ag's filled d levels too high, so such a compound's gap is typically 0.6 to 1.1 eV too narrow, and can close."], "values": {"r²SCAN_gap_without_the_coupling_eV": 1.43, "r²SCAN_gap_with_the_coupling_eV": 1.33, "valence_top_at": "Γ", "conduction_bottom_at": "near k = (0.25, 0.17, 0)", "valence_spin_splitting_meV": 0, "valence_spin_splitting_coefficient_α_eV_Å": 0.09, "conduction_spin_splitting_meV": 36}, "structure": {"cell": {"a": 7.459, "c": 12.28}, "sites": [["Cu", "6c", 0.1599, 0.8401, 0], ["Cu", "6c", 0.4962, 0.5038, 0.2494], ["W", "2b", "1/3", "2/3", 0.8773], ["Si", "2a", 0, 0, 0.246], ["S", "2a", 0, 0, 0.4205], ["S", "2b", "1/3", "2/3", 0.6939], ["S", "6c", 0.1581, 0.8419, 0.1864], ["S", "6c", 0.4982, 0.5018, 0.9377]], "relaxed_in": "r²SCAN", "starting_structure": "a guess, made by putting other elements into another crystal's structure, and relaxing or resizing it with learned potentials"}, "ground_state": {"method": "r²SCAN", "program": "dft", "energy_above_hull_meV_per_atom": 0, "magnetic_order": "none"}, "notes_on_the_results": {"notes": ["Without the coupling, the valence edge at Γ has three levels within 27 meV. With it, the second pair of levels there lies 50 meV lower than the first, and the third 74 meV lower. The closest fit to one threefold level has a split-off energy of 58 meV, with the reverse of the coupling's sign in p orbitals. That doesn't count as a value, since without the coupling another level lies only 62 meV beyond them, and may be among those pairs.", "Without the coupling, the conduction edge isn't a threefold level that lies clear of the other bands, so it gets no split-off energy.", "Spins at the valence edge: the band's two branches lie within 1 meV of each other. Near Γ they part by 2αk, with a linear coefficient α of 0.09 eV Å across [0 0 1] and next to nothing along it. The spins circle round the point at right angles to k, in Rashba's pattern. Their component along any one axis makes up at most 50% of their squared length, with each direction of k weighted by its splitting squared. Rashba's pattern makes up 100% of the spins' squared length, with the same weights.", "Spins at the conduction edge: the band's two branches lie 36 meV apart. The edge is a valley away from the k-points at which time reversal makes them meet, so it has no linear coefficient. Of such points the band comes nearest to the edge at M, 12 meV higher, near which its branches part by 2αk, with α of 0.16 eV Å along [0 1 0] and next to nothing across it."]}, "run_times": {"this_property": ["r²SCAN+SOC single point with band energies (32 atoms, 18 k-points, with a search for the band edges over many further k-points): 2.2 min on 16 vCPUs (AMD EPYC)."]}}